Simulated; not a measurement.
{"formula": "Ni", "space_group": "Fm-3m", "property": "lattice thermal conductivity", "of": {"temperature_K": 300}, "method": {"name": "the phonons' Boltzmann equation with three-phonon, four-phonon and isotope scattering but none by electrons or spins, and wave-like tunnelling between branches, on forces from r²SCAN", "program": "The DFT code, phono3py 4.13 and FourPhonon 1.3, with our own scripts for the force constants", "known_error": "In our test on six metals, against the lattice's part in published calculations that have the electrons' scattering, three came within 15% and three were about 2 to 4 times too high, and four carbides and nitrides that we checked for their high values were 4 to 9 times too high."}, "notes": ["The conductivity is a mean over directions, for the perfect lattice as it is at 0 K, whether or not that survives to this temperature.", "The force constants were fitted to the forces in 66 randomly displaced supercells.", "The forces are those of its ferromagnetic order at 0 K. Heat that the spins carry is left out, and so is their scattering of phonons.", "In r²SCAN the crystal has no gap, or one of under 0.1 eV. Heat that electrons carry, which is most of a good metal's, is left out, and so is their scattering of phonons. In our test, InAs, InSb and black phosphorus, whose calculated gaps are under 0.1 eV, came within 13% of their measured conductivities. Cu, TiC and θ-TaN came within 15% of the lattice's part in published calculations that have that scattering, but W was 4 times as high. Al was about 2 to 3.5 times as high as published even without it.", "The strongest bonds set the cubic forces' share, which says little of a loosely held atom.", "The carriers' medians are weighted by the heat that each mode carries, and that of the free path needn't be the product of the other two. These medians follow whichever modes still carry the heat, so more scattering can raise them.", "Branches are counted from the lowest at each wavevector.", "The phonons' mesh has 29,791 wavevectors, and a listed mode's share of the heat is that of all its equivalent wavevectors together. The modes nearest Γ also stand for the longer waves that the mesh misses, so their shares, and those of the lowest frequencies, depend on the mesh. The four-phonon rates are sampled at random, so the lifetime and share of a mode that is scattered mostly that way can be far off.", "The grains' walls are taken to scatter every phonon.", "The heat capacity and the diffusivity too are the vibrations' alone.", "The supercells' electrons are smeared by 0.2 eV, which weakens any anomaly that comes from the Fermi surface.", "Wavevectors q are in the reciprocal axes of the conventional cell.", "The remaining notes are on the crystal's structure and ground state.", "r²SCAN can give a metal moments that are too large, or that the real one lacks, and can choose the wrong order."], "caution": "The crystal's structure or ground state is in some doubt; see the notes after the results.", "structure": {"cell": {"a": 3.478}, "sites": [["Ni", "4a", 0, 0, 0]], "relaxed_in": "r²SCAN", "starting_structure": "a measured one from the Crystallography Open Database"}, "values": {"conductivity_W_per_m_K": 40, "isotopically_pure_conductivity_W_per_m_K": 50, "conductivity_in_100_nm_grains_W_per_m_K": 31, "lattice_thermal_diffusivity_mm2_per_s": 11, "isochoric_heat_capacity_MJ_per_m3_K": 3.6, "heat_carriers": {"median_free_path_nm": 20, "median_speed_km_per_s": 2.6, "median_lifetime_ps": 6.0, "percent_of_heat_capacity_that_carries_half_the_heat": 16}, "frequency_below_which_heat_is_carried_cm-1": {"50%": 174, "90%": 233}, "percent_of_heat_by_frequency_cm-1": {"0 to 50": 6, "50 to 100": 8, "100 to 150": 18, "150 to 200": 39, "200 to 250": 23, "250 to 300": 5}, "percent_of_heat_by_branch": {"1": 31, "2": 39, "3": 30}, "modes_that_carry_the_most_heat": [{"branch": 3, "at": "q = (2/31, 0, 0)", "equivalent_wavevectors": 6, "frequency_cm-1": 35, "speed_km_per_s": 5.7, "lifetime_ps": 170, "percent_of_heat": 1.9}, {"branch": 3, "at": "q = (1/31, 1/31, 1/31)", "equivalent_wavevectors": 8, "frequency_cm-1": 35, "speed_km_per_s": 6.6, "lifetime_ps": 44, "percent_of_heat": 0.9}, {"branch": 3, "at": "q = (3/31, 1/31, 1/31)", "equivalent_wavevectors": 24, "frequency_cm-1": 63, "speed_km_per_s": 6.2, "lifetime_ps": 19, "percent_of_heat": 0.7}, {"branch": 3, "at": "q = (7/31, 5/31, 3/31)", "equivalent_wavevectors": 48, "frequency_cm-1": 169, "speed_km_per_s": 5.1, "lifetime_ps": 11, "percent_of_heat": 0.6}, {"branch": 3, "at": "q = (2/31, 2/31, 0)", "equivalent_wavevectors": 12, "frequency_cm-1": 55, "speed_km_per_s": 6.2, "lifetime_ps": 24, "percent_of_heat": 0.5}, {"branch": 3, "at": "q = (5/31, 3/31, 1/31)", "equivalent_wavevectors": 48, "frequency_cm-1": 112, "speed_km_per_s": 5.8, "lifetime_ps": 6.7, "percent_of_heat": 0.5}, {"branch": 1, "at": "q = (3/31, 1/31, 1/31)", "equivalent_wavevectors": 24, "frequency_cm-1": 34, "speed_km_per_s": 3.7, "lifetime_ps": 30, "percent_of_heat": 0.4}, {"branch": 3, "at": "q = (6/31, 4/31, 2/31)", "equivalent_wavevectors": 48, "frequency_cm-1": 141, "speed_km_per_s": 5.5, "lifetime_ps": 5.8, "percent_of_heat": 0.4}], "heat_capacity_weighted_anharmonic_linewidth_percent_of_frequency": 0.59, "cubic_forces_at_classical_thermal_displacements_percent_of_harmonic": 16, "four_phonon_percent_of_heat_carrying_phonons_scattering": 16, "tunnelling_percent_of_conductivity": 0}, "measured": ["Measured: thermal conductivity 0.91 W/(cm K), or 91 W/(m K) (fcc, 300 K).", "Measured: thermal conductivity 0.9 W/(cm K), or 90 W/(m K) (at 273 or 293 K).", "Measured: thermal conductivity 90.7 W/(m K) (300 K, bulk)."], "ground_state": {"method": "r²SCAN", "program": "dft", "energy_above_hull_meV_per_atom": 0, "magnetic_order": "ferromagnetic"}, "notes_on_the_results": {"notes": ["The conductivity would be 37% higher without four-phonon scattering, and 23% lower in the relaxation-time approximation. The rise without four-phonon scattering is more than those collisions' share suggests, partly since it rests on modes with little other scattering, which are sampled coarsely.", "A separate calculation of its harmonic spectrum, by frozen waves, found no imaginary mode at its own wavevectors.", "The remaining notes are on the crystal's structure and ground state.", "Only estimates put some other structures of this formula higher, so one may still be lower. They rest partly on a stored DFT result in the DFT code's r²SCAN, and partly on a structure that a learned potential relaxed, and DFT didn't."]}, "run_times": {"this_property": ["Drawing of randomly displaced supercells: 1 s on 4 vCPUs (AMD EPYC).", "r²SCAN single point, 70 runs (spin-polarised): from 48 s (18 atoms, 80 k-points) to 26 min (30 atoms, 180 k-points) on 16 vCPUs, summing to 4.7 h.", "phono3py and FourPhonon, phonon Boltzmann transport with three-phonon scattering and randomly sampled four-phonon processes, after a fit of force constants to given forces (1 atom, 29,791 three-phonon q-points): 2.8 min on 16 vCPUs (AMD EPYC).", "Together these used 76 vCPU-hours."]}}